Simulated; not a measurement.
{"formula": "ScIn(PO4)2", "space_group": "I-4m2", "property": "electronic permittivity and Born charges", "method": {"name": "HSE06 perturbation theory, with the ions held, on the structure from r²SCAN", "program": "dft", "known_error": "In our tests of HSE06 on 19 crystals without moments, the electronic permittivity was typically 2% from the measured one, and at worst 35% too low."}, "notes": ["The indices and the reflectance, at normal incidence, hold well below the gap and above the vibrations, and the polarisability is by Clausius and Mossotti's relation. A single permittivity is a mean over directions, and the single index and the reflectance follow from the mean electronic permittivity. The principal indices are listed lowest first, and the birefringence is their spread.", "Tensors have x along a and y in the plane of a and b, and a Born tensor is that of the atom at its site's listed position, with a row for each direction of the field. An element's sites are numbered in the structure's order.", "The structure's stability wasn't tested in HSE06.", "The remaining notes are on the crystal's structure and ground state.", "The gap in r²SCAN is typically 20 to 30% too narrow, by our tests."], "structure": {"cell": {"a": 6.642, "c": 5.847}, "sites": [["Sc", "2a", 0, 0, 0], ["In", "2c", 0, 0.5, 0.25], ["P", "2b", 0, 0, 0.5], ["P", "2d", 0, 0.5, 0.75], ["O", "8i", 0.177, 0, 0.6698], ["O", "8i", 0.319, 0, 0.0848]], "relaxed_in": "r²SCAN", "starting_structure": "a calculated one, made by putting other elements into a structure from the Materials Project or the Crystallography Open Database and relaxing it with the learned potential PET-OMat"}, "values": {"electronic_permittivity": 3.25, "refractive_index": 1.8, "principal_refractive_indices": [1.769, 1.769, 1.865], "birefringence": 0.096, "reflectance_below_the_gap": 0.082, "electronic_polarisability_Å3_per_formula_unit": 13.2, "electronic_permittivity_tensor": [[3.13, 0, 0], [0, 3.13, 0], [0, 0, 3.48]], "born_charges_e": [{"site": "Sc", "mean": 3.96, "tensor": [[3.81, 0, 0], [0, 3.81, 0], [0, 0, 4.27]]}, {"site": "In", "mean": 3.75, "tensor": [[3.67, 0, 0], [0, 3.67, 0], [0, 0, 3.9]]}, {"site": "P1", "mean": 3.66, "tensor": [[3.25, 0, 0], [0, 3.25, 0], [0, 0, 4.49]]}, {"site": "P2", "mean": 3.83, "tensor": [[3.53, 0, 0], [0, 3.53, 0], [0, 0, 4.44]]}, {"site": "O1", "mean": -1.88, "tensor": [[-2.36, 0, -0.55], [0, -1.05, 0], [-0.35, 0, -2.22]]}, {"site": "O2", "mean": -1.92, "tensor": [[-2.62, 0, -0.62], [0, -1.1, 0], [-0.56, 0, -2.05]]}]}, "ground_state": {"method": "r²SCAN", "program": "dft", "energy_above_hull_meV_per_atom": 17, "magnetic_order": "none"}, "run_times": {"this_property": ["HSE06 single point (12 atoms, 3×3×3 k-mesh): 9 s on 16 vCPUs (AMD EPYC).", "HSE06 DFPT permittivity and Born charges with their ground state (12 atoms, 3×3×3 k-mesh, further k-points of its own for the field's response): 27 s on 16 vCPUs (AMD EPYC).", "Together these used 9.6 vCPU-minutes."]}}